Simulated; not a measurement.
{"material": "amorphous Ta₈₃Hf₁₁Ti₆ oxide", "family": "amorphous high-κ oxides", "design": {"base": "Ta", "second": "Hf", "second_percent": 11, "third": "Ti", "third_percent": 6, "fourth": null, "fourth_percent": 0, "nitrogen": 0}, "nominal_atomic_percent": {"Hf": 3.22, "O": 70.72, "Ta": 24.3, "Ti": 1.76}, "method": "One cell of this glass, which learned potentials quenched from the melt and DFT then relaxed. One cell's values scatter about the glass's. Springs kept the hot anions from pairing. So fast a quench leaves more disorder than a real glass has, and the composition may really crystallise or unmix. VASP then calculated the cells in r²SCAN+rVV10 at one k-point, without spin. A cell counts as relaxed if no force is over 0.15 eV/Å. A learned potential proposes how the ions follow a strain or a field, and directions in which it slides are pinned. That can leave one cell's modulus a fifth too high. The moduli are Voigt's averages, an upper bound. Neighbours are counted within 1.32 times the cation's usual distance to its three nearest anions, and their means are over the cations. The mean bond length averages each kind of bond's median. The formation energy is from the elements' crystals and molecules, whose runs had their own cutoff and k-meshes, with no correction. The electrons' responses are plain r²SCAN's. The spectrum is of independent electrons on a finer mesh, with the empty bands raised by HSE06's shift. Tauc's line is fitted where α is 30,000 to 200,000 per cm, and no gap is given where it ends well below the cells' lowest transitions. The index is at 633 nm, from ε∞ in a finite field, with that spectrum's dispersion.", "check_against_measurements": {"summary": "Against measurements on dense films and bulk glasses of oxides and oxynitrides, this method's mean error, and its root-mean-square error in a change, were: density 1% low and 5% (45 cases); Young's modulus 18% low and 21% (29 cases); index 1% high and 3% (34 cases); dielectric constant κ 3% low and 37% (76 cases); Tauc gap 13% low and 23% (31 cases, and 1 with no value). Over amorphous materials of all sorts, they were 1% high and 2% for 50 bond lengths, and 1% high and 13% for 53 coordination numbers. No formation energy or thermal conductivity was compared.", "properties": {"density": {"bar": "met", "least_change_taken_as_resolved": "12%"}, "Young's modulus": {"bar": "missed, with an error in a change of 21% (23% among films), against a bar of 11% and 64% for predicting no change", "least_change_taken_as_resolved": "26%"}, "refractive index": {"bar": "missed, with an error in a change of 4.1% among films, against a bar of 3.5% and 19% for predicting no change", "least_change_taken_as_resolved": "7%"}, "dielectric constant κ": {"bar": "missed, with an error in a change of 37% (45% among films), against a bar of 15% and 90% for predicting no change", "least_change_taken_as_resolved": "57%"}, "Tauc gap": {"bar": "missed, with an error in a change of 23%, against a bar of 9% and 39% for predicting no change", "least_change_taken_as_resolved": "26%"}, "mean bond length": {"bar": "missed, with an error in a change of 2.7% among films, against a bar of 2% and 22% for predicting no change", "least_change_taken_as_resolved": "4%"}, "mean coordination number": {"bar": "missed, with an error in a change of 13% (15% among films), against a bar of 10% and 69% for predicting no change", "least_change_taken_as_resolved": "17%"}}}, "atoms_in_the_cell": {"Hf": 3, "O": 70, "Ta": 24, "Ti": 2}, "density_g_per_cm3": 7.394, "mean_coordination": 5.759, "mean_bond_length_angstrom": 1.984, "formation_energy_ev_per_atom": -3.104, "static_dielectric_constant": 18.854, "refractive_index": 2.109, "tauc_gap_ev": 4.689, "electronic_dielectric_constant": 4.263, "hse06_gap_between_levels_at_gamma_ev": 4.367, "failures": ["It gave no elastic constants. They came out unstable, which this method's noise can cause."], "structure_from_the_learned_potential": {"cubic_cell_side_angstrom": 11.184, "positions_angstrom": {"Hf": [[8.669, 3.625, 5.395], [10.013, 10.04, 9.603], [7.233, 1.074, 10.926]], "O": [[10.793, 6.315, 6.354], [9.064, 8.475, 5.985], [4.446, 9.015, 0.548], [4.66, 3.609, 10.19], [3.786, 6.539, 11.112], [6.572, 8.089, 7.424], [3.265, 8.688, 9.323], [6.943, 1.845, 8.982], [6.412, 2.924, 0.963], [6.481, 9.209, 5.011], [0.018, 4.021, 5.123], [10.406, 7.418, 1.432], [1.782, 6.783, 7.563], [8.42, 10.837, 10.457], [4.439, 6.166, 8.349], [6.018, 8.311, 2.702], [2.382, 2.508, 4.259], [4.88, 0.902, 10.8], [2.527, 4.925, 9.635], [10.783, 8.578, 8.335], [3.497, 11.001, 8.456], [0.071, 9.518, 11.143], [2.492, 10.569, 0.076], [2.589, 2.022, 0.3], [10.514, 10.326, 3.521], [2.039, 5.713, 4.783], [1.605, 8.897, 2.505], [7.784, 0.262, 3.661], [7.609, 4.096, 3.651], [8.321, 9.498, 8.347], [0.325, 2.378, 2.164], [0.488, 9.893, 6.126], [5.861, 9.586, 9.639], [9.562, 2.281, 4.087], [8.855, 11.046, 6.001], [5.786, 4.223, 7.564], [9.639, 2.565, 6.872], [1.516, 1.685, 7.467], [0.255, 0.885, 4.888], [4.249, 2.225, 7.949], [3.307, 8.408, 4.821], [6.381, 11.143, 7.062], [0.393, 4.086, 7.888], [0.705, 8.084, 4.607], [1.666, 6.376, 1.942], [8.756, 1.736, 0.847], [2.02, 0.237, 2.904], [6.473, 11.082, 1.225], [4.038, 6.993, 2.919], [1.4, 7.025, 10.635], [2.837, 4.332, 6.997], [3.377, 4.156, 1.282], [8.291, 9.273, 2.148], [2.618, 11.077, 5.34], [7.165, 2.539, 5.992], [5.526, 6.585, 5.505], [4.863, 10.633, 3.547], [7.168, 6.356, 8.987], [11.18, 0.947, 0.13], [9.044, 4.231, 0.969], [10.604, 0.396, 8.553], [5.843, 5.522, 1.473], [10.183, 2.829, 9.803], [4.363, 1.884, 2.473], [8.905, 8.169, 10.404], [0.556, 4.226, 0.377], [4.556, 1.432, 5.68], [7.941, 5.338, 6.357], [8.096, 6.321, 2.14], [6.715, 7.667, 0.153]], "Ta": [[5.008, 7.273, 1.13], [10.258, 2.768, 0.502], [2.107, 5.162, 0.398], [7.389, 4.478, 1.877], [2.812, 6.943, 9.111], [4.036, 4.144, 8.445], [1.587, 0.707, 1.022], [4.145, 10.275, 10.207], [2.16, 7.152, 3.698], [3.744, 0.973, 4.031], [8.523, 7.789, 1.138], [7.203, 8.246, 9.391], [1.091, 5.117, 6.536], [4.485, 2.631, 0.64], [0.809, 8.157, 0.914], [1.035, 10.137, 4.324], [5.086, 7.997, 4.408], [10.809, 8.209, 6.539], [6.473, 6.021, 7.217], [10.901, 2.212, 8.132], [7.606, 9.715, 6.547], [6.645, 10.271, 2.805], [0.548, 2.535, 4.056], [6.106, 1.801, 7.329]], "Ti": [[3.041, 0.856, 7.07], [9.469, 0.441, 4.411]]}}, "structure_relaxed_by_dft": {"cubic_cell_side_angstrom": 11.102, "positions_angstrom": {"Hf": [[8.592, 3.652, 5.3], [9.97, 10.033, 9.638], [7.157, 1.092, 10.859]], "O": [[10.619, 6.19, 6.354], [9.164, 8.42, 6.083], [4.423, 8.956, 0.544], [4.55, 3.57, 10.123], [3.718, 6.498, 11.042], [6.573, 8.098, 7.368], [3.254, 8.614, 9.217], [6.894, 1.848, 8.924], [6.351, 2.884, 0.89], [6.621, 9.169, 4.921], [0.056, 3.971, 5.039], [10.325, 7.309, 1.47], [1.679, 6.837, 7.404], [8.351, 10.752, 10.464], [4.368, 6.155, 8.265], [6.007, 8.25, 2.668], [2.413, 2.464, 4.168], [4.827, 0.886, 10.688], [2.458, 4.917, 9.533], [10.817, 8.537, 8.455], [3.501, 10.9, 8.36], [0.008, 9.627, 0.253], [2.439, 10.403, 11.099], [2.554, 1.858, 0.439], [10.494, 10.214, 3.525], [2.072, 5.605, 4.76], [1.596, 8.799, 2.511], [7.712, 0.391, 3.628], [7.517, 3.977, 3.573], [8.347, 9.444, 8.343], [0.272, 2.171, 2.077], [0.636, 9.747, 6.163], [5.849, 9.514, 9.56], [9.548, 2.297, 4.02], [8.881, 10.996, 5.925], [5.726, 4.224, 7.455], [9.566, 2.578, 6.747], [1.481, 1.649, 7.478], [0.309, 0.863, 4.859], [4.223, 2.21, 7.883], [3.12, 8.476, 4.753], [6.416, 11.056, 7.011], [0.392, 4.036, 7.861], [0.631, 7.932, 4.591], [1.642, 6.311, 1.917], [8.682, 1.728, 0.91], [2.032, 0.167, 2.862], [6.383, 10.999, 1.222], [3.989, 7.042, 2.929], [1.331, 7.018, 10.523], [2.79, 4.302, 6.942], [3.317, 4.08, 1.308], [8.286, 9.255, 2.198], [2.62, 11.027, 5.322], [7.133, 2.543, 5.926], [5.376, 6.784, 5.503], [4.808, 10.354, 3.641], [7.122, 6.315, 8.876], [0.0, 1.022, 10.961], [8.959, 4.266, 0.866], [10.401, 0.381, 8.402], [5.76, 5.452, 1.436], [9.911, 2.862, 9.665], [4.477, 1.78, 2.467], [8.903, 8.106, 10.396], [0.563, 4.144, 0.368], [4.588, 1.416, 5.62], [7.808, 5.366, 6.189], [7.999, 6.264, 2.184], [6.683, 7.61, 0.165]], "Ta": [[4.969, 7.218, 1.149], [10.149, 2.762, 0.429], [2.103, 5.128, 0.384], [7.32, 4.42, 1.814], [2.723, 6.905, 8.99], [4.005, 4.121, 8.363], [1.434, 0.542, 0.973], [4.136, 10.179, 10.118], [2.108, 7.067, 3.697], [3.74, 0.958, 4.002], [8.454, 7.734, 1.192], [7.213, 8.187, 9.339], [1.026, 5.038, 6.445], [4.406, 2.564, 0.64], [0.782, 8.096, 0.932], [1.105, 9.995, 4.337], [4.973, 8.195, 4.343], [10.899, 8.08, 6.667], [6.37, 6.052, 7.101], [10.752, 2.197, 8.062], [7.667, 9.626, 6.501], [6.663, 10.221, 2.81], [0.557, 2.47, 3.957], [6.081, 1.779, 7.25]], "Ti": [[3.003, 0.86, 7.037], [9.433, 0.446, 4.33]]}}, "run_times": ["melt and quench on the learned potential PET-MAD-S 1.6 (with VASP's single points, to correct its pressure), 6 runs (99 atoms): 5,503 to 7,872 s each on 4 vCPUs (AMD EPYC).", "r²SCAN+rVV10 relaxation in VASP, 6 runs (99 atoms): 983 to 4,761 s each on 16 vCPUs (AMD EPYC, Intel Xeon).", "r²SCAN response to a field in VASP, 4 runs (99 atoms): 1,468 to 2,932 s each on 16 vCPUs (AMD EPYC, Intel Xeon).", "r²SCAN+rVV10 force constants in VASP, 4 runs (99 atoms): 444 to 911 s each on 16 vCPUs (AMD EPYC, Intel Xeon).", "r²SCAN+rVV10 elastic constants in VASP, 5 runs (99 atoms): 909 to 1,899 s each on 16 vCPUs (AMD EPYC, Intel Xeon).", "HSE06 levels in VASP, 4 runs (99 atoms): 170 to 355 s each on 16 vCPUs (AMD EPYC, Intel Xeon).", "r²SCAN optical spectrum in VASP, 4 runs (99 atoms): 588 to 1,003 s each on 16 vCPUs (AMD EPYC, Intel Xeon).", "r²SCAN+rVV10 elastic constants in VASP, with no result: 1,108 s on 16 vCPUs (Intel Xeon)."]}